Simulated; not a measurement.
{"formula": "YAg3F6", "space_group": "R-3c", "property": "elastic stiffness", "method": {"name": "r²SCAN, from the stresses under small strains with the atoms relaxed, at 0 K", "program": "dft", "known_error": "In our tests of r²SCAN on semiconductors and insulators without moments, the bulk modulus was typically 6% from the measured one (167 crystals), and the shear modulus 4%, mostly too high (57)."}, "notes": ["The remaining notes are on the crystal's structure and ground state.", "r²SCAN puts Cu's and Ag's filled d levels too high, so such a compound's gap is typically 1 to 2 eV too narrow, and can close."], "caution": "Some of these results are doubtful; see the notes after them.", "values": {"bulk_modulus_GPa": null, "shear_modulus_GPa": null, "young_modulus_GPa": null, "poisson_ratio": null, "elastically_stable": null, "elastic_constants_GPa": null, "density_g_per_cm3": 5.43}, "structure": {"cell": {"a": 10.989, "c": 9.246}, "sites": [["Ag", "18e", 0.3159, 0, 0.25], ["Y", "6b", 0, 0, 0], ["F", "36f", 0.1039, 0.1968, 0.381]], "relaxed_in": "r²SCAN", "starting_structure": "a calculated one from the Alexandria database"}, "ground_state": {"method": "r²SCAN", "program": "dft", "energy_above_hull_meV_per_atom": 113, "magnetic_order": "none"}, "notes_on_the_results": {"notes": ["A strain of about 1% moves atoms by up to 0.87 Å, and that cell ends about 8 meV per atom below the relaxed crystal. So the crystal is unstable, or only a small barrier keeps it from a lower structure, and there are no reliable elastic constants. Atoms of the site F move furthest, one of them roughly along [01−2], under the strain ε₃ = −1%, ε₄ = −0.7%, ε₅ = +1.3% (x along a and y in the plane of a and b).", "A linear fit to the stresses all the same gives, in GPa, C₁₁ = 94.4, C₁₂ = 56.7, C₁₃ = −46.3, C₃₃ = −73.1, C₄₄ = −12.2, C₁₄ = 17.4 (atoms relaxed under strains of about 1%, x along a and y in the plane of a and b). By those the crystal would be mechanically unstable, but such a fit can't show that it is. These numbers may be far off, and don't count as results.", "That fit includes the lower structure's stress, so its numbers aren't this crystal's.", "The remaining notes are on the crystal's structure and ground state.", "The crystal's relaxation moved far from the starting structure."]}, "run_times": {"this_property": ["r²SCAN relaxation in a fixed cell for the elastic constants, 4 runs (20 atoms, 4×4×4 k-mesh): from 19 s (5 steps) to 46 s (15 steps) on 16 vCPUs (AMD EPYC), summing to 1.8 min."]}}